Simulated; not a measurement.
{"formula": "Lu2AlSi2", "space_group": "Immm", "property": "relaxed structure and formation energy", "method": {"name": "r²SCAN", "program": "dft", "known_error": "On alloys and other crystals with few anions or none in our tests, it missed measured formation enthalpies by 0.05 eV per atom and volumes by 1.5% on average. Its competing phases and elements may have used one too. Put on one zero, their energies agreed within 0.13 meV per atom in nine of ten, but about one magnetic run in fifty ended in another state."}, "notes": ["A learned potential took the relaxation's first steps, and DFT finished it. No distortion of lower symmetry was looked for, except any that an order of spins or orbitals brings, so the crystal may be unstable against one.", "The hull is built from a list of measured and predicted phases of these elements, in the same method. Most of those were relaxed by a learned potential and then loosely by DFT, which in a few left the potential's cell as it was.", "The states at the Fermi level are averaged over about 0.1 eV.", "The formation energy is relative to hcp Lu (ferromagnetic in r²SCAN, unlike the real metal; the moments lower it by about 25 meV per atom), fcc Al and diamond Si."], "values": {"formation_energy_eV_per_atom": -0.732, "energy_above_hull_meV_per_atom": 0, "cohesive_energy_eV_per_atom": 5.05, "band_gap_eV": 0.0, "states_at_fermi_level_per_eV_per_atom": 0.44, "unenhanced_sommerfeld_coefficient_mJ_per_K2_per_mol_of_atoms": 1.04, "density_g_per_cm3": 7.62, "volume_Å3_per_atom": 18.87, "magnetic_order": "none", "dimensions_of_bonding": 3, "is_polar": false, "nearest_neighbours_Å": {"Si–Si": 2.37, "Al–Si": 2.58, "Lu–Si": 2.92}, "neighbours": {"Lu": "6 Si at 2.92 Å, 4 Al (2 at 3.15 and 2 at 3.32 Å) and 5 Lu (4 at 3.51 and 1 at 3.53 Å)", "Al": "4 Si at 2.58 Å and 8 Lu (4 at 3.15 and 4 at 3.32 Å)", "Si": "1 Si at 2.37 Å, 2 Al at 2.58 Å and 6 Lu at 2.92 Å"}, "shortest_distances_of_other_pairs_Å": {"Al–Al": 4.0}, "lowest_mixture_of_other_formulas": [{"formula": "LuAlSi", "space_group": "Cmcm", "share_of_atoms": 0.6, "formation_energy_eV_per_atom": -0.626, "structure_is_from": "the Materials Project"}, {"formula": "LuSi", "space_group": "Cmcm", "share_of_atoms": 0.4, "formation_energy_eV_per_atom": -0.848, "structure_is_from": "the Materials Project"}], "energy_above_that_mixture_meV_per_atom": -17}, "measured": ["Measured at an unlisted temperature: a = 4.001 Å, b = 5.662 Å and c = 8.416 Å (Kranenberg and Mewis, Zeitschrift für anorganische und allgemeine Chemie 626, 1448, 2000; COD 1526754). The relaxed volume is 1.0% smaller. In the measured cell, the relaxed fractional coordinates put every atom within 0.01 Å of its measured place.", "Measured: volume 19.07 Å³/atom (diffraction)."], "structure": {"cell": {"a": 3.999, "b": 5.621, "c": 8.394}, "sites": [["Lu", "4i", 0, 0, 0.2895], ["Al", "2b", 0, 0.5, 0.5], ["Si", "4g", 0, 0.2892, 0]], "relaxed_in": "r²SCAN", "before_relaxation": {"source": "a measured one from the Crystallography Open Database", "space_group": "Immm", "cell": {"a": 4.001, "b": 5.662, "c": 8.416}, "sites": [["Lu", "4i", 0, 0, 0.2889], ["Al", "2b", 0, 0.5, 0.5], ["Si", "4g", 0, 0.2893, 0]]}}, "notes_on_the_results": {"notes": ["Another structure of this formula, one built by analogy with a form of Sc₂AlSi₂, in space group P4/mbm, lies 6 meV per atom above the crystal.", "The relaxed crystal is itself among the listed phases, one from the Materials Project, and the Materials Project or the COD lists a sample in its space group.", "No lower state came from starting with parallel spins."]}, "run_times": {"relaxation_and_ground_state": ["r²SCAN single point, 5 runs (5 atoms): from 6 s (96 k-points, spin-polarised) to 15 s (1,080 k-points) on 4 vCPUs (AMD EPYC), summing to 43 s.", "r²SCAN relaxation (5 atoms, 576 k-points, 5 steps): 11 s on 4 vCPUs (AMD EPYC).", "r²SCAN single point with band energies (5 atoms, 576 k-points, bands at 356 k-points): 16 s on 4 vCPUs (AMD EPYC).", "Together these used 4.7 vCPU-minutes."]}}